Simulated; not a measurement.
{"formula": "BaSrMg2F8", "space_group": "I-4", "property": "large polarons", "method": {"name": "r²SCAN, by Fröhlich's model and Feynman's solution of it, from the band masses, the Born charges and the vibrations at Γ", "program": "dft", "known_error": "In our tests on six simple semiconductors and halides, the electrons' coupling lay within 20% of the value that follows from measurements in five (listed by Devreese, arXiv:cond-mat/0004497) and was half of it in CuCl (whose measured phonon we took from memory), and holes, edges of d or f bands and compounds of Pb, Bi or Po weren't tested."}, "notes": ["Masses are in electron masses, at the polar phonons' energy from each band edge, and α is the Fröhlich coupling. The model leaves out short-range forces, which can trap a carrier whatever its α.", "Here k is in the reciprocal vectors of the cell that is given.", "The remaining notes are on the crystal's structure and ground state.", "The gap of a halide in r²SCAN is typically 25 to 35% too narrow, by our tests."], "structure": {"cell": {"a": 5.538, "c": 11.938}, "sites": [["Ba", "2a", 0, 0, 0], ["Sr", "2c", 0, 0.5, 0.25], ["Mg", "2b", 0, 0, 0.5], ["Mg", "2d", 0, 0.5, 0.75], ["F", "8g", 0.1442, 0.2478, 0.4137], ["F", "8g", 0.1668, 0.744, 0.8289]], "relaxed_in": "r²SCAN", "starting_structure": "a calculated one from the Alexandria database"}, "values": {"electron_frohlich_coupling": 5.62, "electron_polaron_binding_meV": null, "electron_polaron_mass_m_e": null, "hole_frohlich_coupling": null, "hole_polaron_binding_meV": null, "hole_polaron_mass_m_e": null, "mean_longitudinal_polar_phonon_meV": 36}, "ground_state": {"method": "r²SCAN", "program": "dft", "energy_above_hull_meV_per_atom": 88, "magnetic_order": "none"}, "notes_on_the_results": {"notes": ["ε∞ is 2.08 and ε₀ is 9.94, and 1/ε∞ − 1/ε₀, as a mean over directions, is 0.379. The longitudinal polar modes that screen most lie between 14 and 74 meV. One mean stands for them only roughly.", "Electrons, at Γ: the conductivity mass is 0.53, and α uses ⟨√m⟩² = 0.53. Summed over the polar modes, α is 5.62, and with a mean phonon of 36 meV the length √(ħ/2mω) is 14.0 Å. The polaron is bound by 227 meV, and its mass is 2.9. The polaron's binding and mass count as no value, since so strongly coupled a carrier may well trap itself and hop, which a large polaron's model doesn't describe.", "Holes, at a point near k = (0.12, 0.37, 1): the conductivity mass is 4.9, and α uses ⟨√m⟩² = 5.1. Summed over the polar modes, α is 17.34, and with a mean phonon of 37 meV the length √(ħ/2mω) is 4.5 Å. The polaron is bound by 1270 meV, and its mass is 7900. The polaron's binding and mass are unsure, since so strongly coupled a carrier may well trap itself and hop, which a large polaron's model doesn't describe. None of these numbers for the holes counts as a value, since in r²SCAN another valley at Γ, or a flat stretch of the band, lies within 0.05 eV of their edge, and the model leaves that out."]}, "run_times": {"this_property": ["r²SCAN DFPT Γ-point phonons, permittivity and Born charges with their ground state (12 atoms, 4×4×4 k-mesh, further k-points of its own for the field's response): 35 s on 16 vCPUs (Intel Xeon).", "r²SCAN single point with band energies, 4 runs (12 atoms, 4×4×4 k-mesh): from 10 s (bands at 3 k-points) to 41 s (bands at 49 k-points) on 4 vCPUs (Intel Xeon), summing to 82 s.", "r²SCAN single point with band energies (12 atoms, 4×4×4 k-mesh, bands at 197 k-points): 6 s on 16 vCPUs (AMD EPYC).", "Together these used 16 vCPU-minutes."]}}